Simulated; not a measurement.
{"formula": "La2RuPd3Ge4", "space_group": "P-4m2", "property": "Mössbauer parameters", "of": {"nucleus": "99Ru"}, "method": {"name": "r²SCAN", "program": "dft", "known_error": "In our tests its isomer shifts missed 11 measured ones by 0.06 mm/s on average, of a range of 1.9."}, "notes": ["The parameters are for atoms at rest. Velocities are for the γ ray of 89.4 keV. The coupling is eQVzz, for the excited level's tabulated quadrupole moment Q of +231 mb (Stone, IAEA, INDC(NDS)-0833, 2021).", "The isomer shift is against Ru metal, from the density at the nucleus by a straight line that is fitted to the measured shifts of 11 sites. Four of those are complex ions, which we calculated in salts of our own choice. We haven't compared this nucleus's calculated couplings with measured ones."], "structure": {"cell": {"a": 4.295, "c": 10.386}, "sites": [["La", "2g", 0, 0.5, 0.2552], ["Ru", "1a", 0, 0, 0], ["Pd", "1b", 0.5, 0.5, 0], ["Pd", "2g", 0, 0.5, 0.6303], ["Ge", "1c", 0.5, 0.5, 0.5], ["Ge", "1d", 0, 0, 0.5], ["Ge", "2g", 0, 0.5, 0.8742]], "relaxed_in": "r²SCAN", "starting_structure": "a calculated one from the Alexandria database"}, "values": {"sites": {"Ru": {"isomer_shift_mm_per_s": -0.47, "quadrupole_coupling_mm_per_s": -0.22, "Vzz_1e21_V_per_m2": -2.78, "asymmetry": 0, "Vzz_axis": "along c"}}}, "ground_state": {"method": "r²SCAN", "program": "dft", "energy_above_hull_meV_per_atom": 19, "magnetic_order": "none"}, "notes_on_the_results": {"notes": ["By Löwdin's projections, Ru's d orbitals hold 7.45 electrons, and dxy + dx²−y² − (dxz + dyz)/2 − dz² is −0.19, with z along the axis of Vzz. These counts move charge from anions to cations, so they compare only between sites with like neighbours, and to about 0.03 electron. A positive imbalance makes Vzz more positive, but uneven p orbitals, which aren't counted, often outweigh it."]}, "run_times": {"this_property": ["r²SCAN single point with electric field gradients (10 atoms, 2,048 k-points): 34 s on 16 vCPUs (AMD EPYC).", "r²SCAN single point with electric field gradients (10 atoms, 968 k-points): 61 s on 4 vCPUs (AMD EPYC).", "r²SCAN single point (10 atoms, 486 k-points): 62 s on 4 vCPUs (AMD EPYC).", "Together these used 17 vCPU-minutes."]}}